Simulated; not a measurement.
{"step": "CH2NH* → CH2* + NH*", "face": "γ-TiAl(110)", "about": "Part of a network of reactions for the thermal atomic layer deposition of TiAl on itself. The slab was cut from the crystal at rev-vdW-DF2's lattice (a = 2.808, c = 4.064 Å), and is 8.4 Å thick, with its lowest 57% of atoms held and Al outermost. Its indices are those of the usual four-atom cell, whose a is √2 times that one. In rev-vdW-DF2 it had the lowest surface energy, by only 1 to 3%, of 8 endings of 5 low-index faces that aren't polar, each in its smallest cell, at chemical potentials midway between those of the film's equilibria with its two neighbouring solids. In rev-vdW-DF2's tests of this slab with Cl, CO and an adatom, a finer k-mesh than the energies' moved an energy of adsorption by up to 0.02 eV (1.3%), a wider cell (where the site was the same) by 0.02 eV (1.4%), and more held layers by 0.09 eV (6.0%), where the percentages are of those energies' mean size. The film is taken to be this form of the crystal, though it may grow in another, or be amorphous. The clean slab has no moment in rev-vdW-DF2, but r²SCAN+rVV10 has a magnetic state that is 5 meV an atom lower, which isn't used.", "method": "Plane-wave PAW DFT in our DFT code. rev-vdW-DF2 made the structures and vibrations, from starts that learned potentials proposed, and r²SCAN+rVV10, optB88-vdW and RPBE are single points on those structures. optB88-vdW is close kin to rev-vdW-DF2, so their agreement shows little, and RPBE has no dispersion, so it binds large fragments too weakly. A star marks what is adsorbed. Each fragment is alone in its cell on a clean face, where a film that grows is crowded and rough. Energies are electronic, with no zero-point energy unless they say so. The slab is Al48Ti36, with its lowest 48 atoms held, in a cell of 1.37 nm² by 25 Å, with a dipole correction. Its k-mesh is 2×2 shifted for structures and 3×3 for energies, which are extrapolated from a Gaussian smearing of 0.2 eV. Each energy had a search for lower electronic states. rev-vdW-DF2's also tested for a magnet, and the other methods have spin only where it found one. Wavenumbers are with the slab held still, so by the reduced mass the stretch of a bond to one of its atoms is too low, by up to about half where that atom is much the lighter. Reactants and products are each at their lowest found, and apart, from runs that aren't among those timed here. Free molecules and solids were relaxed in rev-vdW-DF2 too, in cells and meshes of their own, and each method has one cutoff for them and the slab. Atoms count as bonded within 1.22 times the sum of their covalent radii plus 0.1 Å, and hollows of different stacking aren't told apart.", "search": "The learned potential PET-MAD began 18 scans and 40 guesses with the bonds half made, and refined the lowest, which it also tried at 24 other places. Another learned potential climbed from 32 copies of the lowest tops. DFT tried 2 of the lowest paths, and a lower one may exist. Moves between sites and conformers are taken to be faster than the step. One calculator jumped between all these structures, which is the likely cause of any warning on its trajectory's energy.", "known_errors": ["Against 15 barriers of small molecules on Ru, Rh, Ir and NiAl, derived from measurements (three are those of functionals that match molecular beams, one of them RPBE), the mean absolute error was 0.41 eV (46% of the mean size) in rev-vdW-DF2, 0.50 (55%) in r²SCAN+rVV10, 0.35 (39%) in optB88-vdW and 0.16 (18%) in RPBE. On average rev-vdW-DF2 put the 7 from the gas 0.56 eV (77%) too low, the 5 splittings on the surface 0.29 eV (31%) too low and the 3 recombinations 0.28 eV (22%) too high. In rev-vdW-DF2, 29 differences between them of over 0.2 eV (0.87 on average) were 58% off, and 86% had the right sign. So rev-vdW-DF2 missed our pass mark (0.2 eV and 25%, with differences under 50% off and 85% right in sign). RPBE met it. Trends between faces are barely tested. No measured case had a halogen, a precursor or a large ligand, or was on Mo or a silicide.", "A random 162 steps were searched again on PET-MAD alone, about three times as hard and from another seed. In rev-vdW-DF2 its top was over 0.1 eV lower (about 14% of a typical barrier) in 24, and that much higher in 11. Only 10 of the lower ones were converged saddles that lead to the products, and those were at most 0.5 eV lower.", "As a test of the program alone, VASP made r²SCAN+rVV10 single points on the same structures for 1099 steps of smaller fragments without spin. Its barriers differed from our DFT code's by a mean 0.004 eV (0.6% of their mean size), and by at most 0.03."], "outcome": "The top is a saddle that was converged on DFT's forces, with a negative curvature along its mode. DFT relaxations from its two sides gave the structures before and after it. Those could stop at 0.05 eV/Å, so either may be a shelf and no true minimum.", "top_above_the_reactants_eV": {"rev-vdW-DF2": 0.64, "r²SCAN+rVV10": 0.7, "optB88-vdW": 0.62, "RPBE": 0.71, "range": "0.09 eV, 13% of their mean size (0.08 eV without RPBE)"}, "top_above_the_free_molecule_eV": {"rev-vdW-DF2": -1.0, "r²SCAN+rVV10": -1.07, "optB88-vdW": -0.99, "RPBE": 0.0, "range": "1.07 eV, 140% of their mean size (0.08 eV without RPBE)", "signs": "too near zero to tell"}, "reaction_energy_eV": {"rev-vdW-DF2": -1.36, "r²SCAN+rVV10": -1.47, "optB88-vdW": -1.4, "RPBE": -1.24, "range": "0.23 eV, 17% of their mean size (0.11 eV without RPBE)", "signs": "agree"}, "rates": {"about": "By transition-state theory, at kT/h over the highest in free energy of the top and the two sides, with no tunnelling, diffusion or count of equivalent paths. Where two fragments meet, a constant is per site, and is to be multiplied by both coverages. The adsorbate's atoms vibrate harmonically on a rigid slab, with imaginary modes and those under 50 cm⁻¹ raised to that, which understates the entropy of what is loosely bound.", "°C": [200, 300, 400], "forward": {"rev-vdW-DF2_zero_point_change_to_the_top_eV": -0.09, "rev-vdW-DF2_prefactor_over_the_top_at_300_°C_per_s": "1.2e+13", "log10_rate_constant_per_s": {"rev-vdW-DF2": [7.2, 8.2, 9.0], "r²SCAN+rVV10": [6.5, 7.7, 8.6], "optB88-vdW": [7.4, 8.5, 9.2], "RPBE": [6.4, 7.6, 8.5], "range": [1.0, 0.9, 0.7], "range_without_RPBE": [0.9, 0.8, 0.6]}}, "backward": {"rev-vdW-DF2_zero_point_change_to_the_top_eV": 0.03, "rev-vdW-DF2_prefactor_over_the_top_at_300_°C_per_s": "5.4e+12", "log10_rate_constant_per_s": {"rev-vdW-DF2": [-8.8, -5.0, -2.4], "r²SCAN+rVV10": [-10.6, -6.5, -3.7], "optB88-vdW": [-9.0, -5.2, -2.5], "RPBE": [-8.3, -4.6, -2.0], "range": [2.3, 1.9, 1.7], "range_without_RPBE": [1.8, 1.5, 1.3]}}, "from_the_gas": {"about": "Of an ideal gas that is trapped at every collision, and then either leaves or takes this step, on 15 sites a nm².", "collisions_per_site_and_s_at_10_Pa": [15000.0, 14000.0, 13000.0], "log10_chance_per_collision": {"rev-vdW-DF2": [0.0, 0.0, 0.0], "r²SCAN+rVV10": [0.0, 0.0, 0.0], "optB88-vdW": [0.0, 0.0, 0.0], "RPBE": [-4.3, -4.3, -4.3], "range": [4.3, 4.3, 4.3], "range_without_RPBE": [0.0, 0.0, 0.0]}}}, "in_rev-vdW-DF2": {"apart": {"CH2NH*": "C to 1 Al and 2 Ti; H to 1 Ti; N to 1 Al and 1 Ti", "CH2*": "C to 2 Al and 2 Ti; H to 1 Ti", "NH*": "N to 2 Al and 2 Ti"}, "along_the_path": {"before": {"eV_against_the_top_on_the_structures_mesh": -0.61, "parting_C1–N4_Å": 1.44, "bonded": "C to 1 Al and 2 Ti; H to 1 Ti; N to 1 Al and 1 Ti"}, "top": {"eV_against_the_top_on_the_structures_mesh": 0.0, "parting_C1–N4_Å": 1.86, "bonded": "C to 1 Al and 2 Ti; H to 1 Ti; N to 2 Al and 1 Ti"}, "after": {"eV_against_the_top_on_the_structures_mesh": -1.24, "parting_C1–N4_Å": 2.68, "bonded": "C to 1 Al and 2 Ti; H to 1 Ti; N to 2 Al and 1 Ti"}}, "at_the_top": {"bonds_to_the_slab_Å": {"C1–Al(s)": [2.15], "C1–Ti(s)": [2.26, 2.28], "H2–Ti(s)": [2.0], "N4–Al(s)": [1.9, 2.07], "N4–Ti(s)": [2.3]}, "own_bonds_Å": {"C1–H2": 1.15, "C1–H3": 1.1, "C1–N4": 1.86, "N4–H5": 1.03}, "bader_charge_e": -2.06, "bader_charges_e": {"C1": -0.8, "H2": -0.04, "H3": 0.04, "N4": -1.62, "H5": 0.37}, "work_function_eV": {"clean": 4.29, "with_it": 3.87}, "d_band_centre_of_the_bonded_atoms_when_clean_eV": 1.13, "largest_move_of_a_slab_atom_Å": 0.6, "wavenumbers_cm-1": "605i 198 314 347 440 484 624 759 853 931 1022 1424 2347 2934 3371", "structure_Å": "C1 0.00 0.00 0.63; H2 0.55 -1.01 0.70; H3 -0.33 0.12 1.67; N4 1.42 1.18 0.80; H5 1.25 1.49 1.76; Ti(s) 0.15 -1.31 -1.23; Ti(s) 0.18 1.42 -1.13; Al(s) -2.06 0.08 0.02; Al(s) 2.81 0.04 0.20; Al(s) 2.26 2.88 -0.04"}}, "notes": ["No barrier was sought between the gas and its adsorbed state."], "run_times": ["a search for a fragment's poses with the learned potential PET-MAD (89 atoms): 153 s on 16 vCPUs (AMD EPYC).", "a search for a step's saddles with the learned potential PET-MAD (89 atoms): 744 s on 16 vCPUs (AMD EPYC).", "rev-vdW-DF2 search for a saddle and its ends in our DFT code, with the learned potential PET-MAD choosing the steps (89 atoms): 1,436 s on 16 vCPUs (Intel Xeon).", "rev-vdW-DF2 relaxation of a slab in our DFT code (84 atoms): 24 s on 16 vCPUs (AMD EPYC).", "rev-vdW-DF2 single point on a slab in our DFT code, with a search for lower electronic states, 3 runs (84 to 89 atoms): 22 to 271 s each on 16 vCPUs (AMD EPYC).", "r²SCAN+rVV10 single point on a slab in our DFT code, with a search for lower electronic states, 2 runs (84 to 89 atoms): 85 to 117 s each on 16 vCPUs (AMD EPYC).", "optB88-vdW single point on a slab in our DFT code, with a search for lower electronic states, 2 runs (84 to 89 atoms): 35 to 49 s each on 16 vCPUs (AMD EPYC).", "RPBE single point on a slab in our DFT code, with a search for lower electronic states, 2 runs (84 to 89 atoms): 26 to 82 s each on 16 vCPUs (AMD EPYC).", "searches for saddles and their ends with a learned potential, and not DFT (89 atoms): 22 s on one shared H100.", "rev-vdW-DF2 force constants of an adsorbate by finite differences in our DFT code (89 atoms): 1,191 s on 16 vCPUs (Intel Xeon)."]}